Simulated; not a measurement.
{"formula": "CaLaY4", "space_group": "C2/m", "property": "a calculation that gave no result", "of": {"calculation": "magnetocrystalline anisotropy", "settings": {"functional": "r2SCAN", "self-consistent": false}}, "method": {"name": "magnetocrystalline anisotropy, for the crystal as relaxed in r²SCAN", "program": "dft"}, "notes": ["The remaining notes are on the crystal's structure and ground state.", "r²SCAN can give a metal moments that are too large, or that the real one lacks, and can choose the wrong order."], "structure": {"cell": {"a": 18.013, "b": 3.696, "c": 6.418, "beta": 96.76}, "sites": [["Ca", "2a", 0, 0, 0], ["La", "2d", 0, 0.5, 0.5], ["Y", "4i", 0.1692, 0, 0.3932], ["Y", "4i", 0.3286, 0, 0.1114]], "relaxed_in": "r²SCAN", "starting_structure": "a calculated one from the Alexandria database"}, "ground_state": {"method": "r²SCAN", "program": "dft", "energy_above_hull_meV_per_atom": 48, "magnetic_order": "antiferromagnetic"}, "notes_on_the_results": {"notes": ["The anisotropy is not settled, since the spins' response to spin–orbit coupling could not be solved."]}, "run_times": {"this_calculation": ["r²SCAN single point with force-theorem magnetic anisotropy, stopped by an error (6 atoms, 200 k-points, spin-polarised): 97 s on 16 vCPUs (AMD EPYC)."]}}